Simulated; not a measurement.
{"formula": "YInWO6", "space_group": "P4_2nm", "property": "effective masses", "method": {"name": "r²SCAN without spin–orbit coupling or phonons, as the bare bands' conductivity masses, averaged over each edge's carriers at 300 K", "program": "The DFT code and BoltzTraP2 26.3.1", "known_error": "In our tests against HSE06 with spin–orbit coupling, r²SCAN's mean masses were 8% off for the electrons of 12 semiconductors and 13% off for the holes of nine, which were mostly too light."}, "notes": ["A carrier's mass is the harmonic mean over directions.", "The distance to the next band is the least at one k-point, among the states within 0.1 eV of the edge.", "Spin–orbit coupling on its heavy atoms can change the masses markedly.", "Coordinates of k are in the reciprocal axes of the conventional cell.", "The remaining notes are on the crystal's structure and ground state.", "The gap in r²SCAN is typically 20 to 30% too narrow, by our tests."], "caution": "Some of these results are doubtful; see the notes after them.", "values": {"electron_mass_mₑ": 2.1, "electron_masses_by_direction_mₑ": {"in the ab plane": 2.8, "along c": 1.4}, "electron_density_of_states_mass_mₑ": 2.3, "effective_density_of_conduction_states_at_300_K_per_cm3": 8.8e+19, "conduction_bottom_at": "Γ", "distance_to_the_next_conduction_band_eV": 0.4, "hole_mass_mₑ": 2.5, "hole_masses_by_direction_mₑ": {"in the ab plane": 2.5, "along c": 2.5}, "hole_density_of_states_mass_mₑ": 2.4, "effective_density_of_valence_states_at_300_K_per_cm3": 9.6e+19, "valence_top_at": "Γ", "distance_to_the_next_valence_band_eV": 0.17}, "structure": {"cell": {"a": 4.895, "c": 9.72}, "sites": [["Y", "2a", 0, 0, 0], ["In", "2a", 0, 0, 0.3306], ["W", "2a", 0, 0, 0.6669], ["O", "4c", 0.1806, 0.1806, 0.514], ["O", "4c", 0.1905, 0.1905, 0.8077], ["O", "4c", 0.2213, 0.2213, 0.1706]], "relaxed_in": "r²SCAN", "starting_structure": "a calculated one from the Alexandria database"}, "ground_state": {"method": "r²SCAN", "program": "dft", "energy_above_hull_meV_per_atom": 68, "magnetic_order": "none"}, "notes_on_the_results": {"notes": ["With spin–orbit coupling the conduction bottom is at a point near k = (0.37, 0.37, 0.5), so the electrons' masses may differ from these."]}, "run_times": {"this_property": ["r²SCAN single point with band energies, 2 runs (18 atoms, 75 k-points): 16 s (bands at 32 k-points) and 18 s (bands at 34 k-points) on 4 vCPUs (AMD EPYC).", "r²SCAN single point with band energies, 4 runs (18 atoms, 75 k-points): from 12 s (bands at 116 k-points) to 23 s (bands at 320 k-points) on 16 vCPUs (AMD EPYC), summing to 75 s.", "BoltzTraP2, band interpolation and Boltzmann transport (18 atoms, 6 bands, 322 irreducible k-points): 9 s on 4 vCPUs (AMD EPYC).", "Together these used 23 vCPU-minutes."]}}